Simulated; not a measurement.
{"formula": "NaHg2O2I", "space_group": "P6_222", "property": "band gap under pressure", "method": {"name": "r²SCAN, from cells of slightly less and more volume with the shape and atoms relaxed, at 0 K", "program": "dft", "known_error": "In our tests of r²SCAN on nine mostly stiff crystals without moments, the gap's dE/d ln V was on average 1.0 eV from the measured one and its dE/dP 7 meV per GPa, though a soft crystal's error per GPa can be many times that."}, "notes": ["The slopes leave out spin–orbit coupling, which can change them.", "The remaining notes are on the crystal's structure and ground state.", "The gap in r²SCAN is typically 20 to 30% too narrow, by our tests.", "With spin–orbit coupling a gap in r²SCAN is usually too narrow, so it needn't be nearer the real one than the gap without."], "caution": "Some of these results are doubtful; see the notes after them.", "values": {"gap_slope_with_pressure_meV_per_GPa": 18.6, "gap_slope_with_log_volume_eV": -0.64, "least_direct_gap_slope_with_log_volume_eV": 0.97, "hydrostatic_bulk_modulus_GPa": 34.5}, "structure": {"cell": {"a": 6.692, "c": 10.117}, "sites": [["Na", "3a", 0, 0, 0], ["Hg", "6f", 0.5, 0, 0.167], ["O", "6j", 0.1497, 0.2994, 0.5], ["I", "3d", 0.5, 0, 0.5]], "relaxed_in": "r²SCAN", "starting_structure": "a measured one from the Crystallography Open Database"}, "ground_state": {"method": "r²SCAN", "program": "dft", "energy_above_hull_meV_per_atom": 0, "band_gap_eV": 1.86, "band_gap_with_spin_orbit_eV": 1.66, "magnetic_order": "none"}, "notes_on_the_results": {"notes": ["With 2% less and more volume (steps of 0.02 in ln V), and the shape and atoms relaxed, the pressure changes by +0.73 and −0.65 GPa, which is a bulk modulus of 34.5 GPa. Each 1% of volume changes a by 0.19% and c by 0.63%.", "The r²SCAN gap changes by +13 meV when squeezed and by −13 meV when stretched, so dE/d ln V is −0.64 eV and dE/dP is 18.6 meV per GPa.", "The least direct gap changes by −21 meV when squeezed and by +17 meV when stretched, so its dE/d ln V is 0.97 eV and its dE/dP is −28.1 meV per GPa.", "A slope of under 1 eV in the volume is within the method's error, so even its sign is unsure."]}, "run_times": {"this_property": ["r²SCAN relaxation in a fixed cell, 5 runs (18 atoms, 144 k-points): from 11 s (1 step) to 22 s (4 steps) on 16 vCPUs (AMD EPYC), summing to 88 s.", "r²SCAN single point with band energies, 3 runs (18 atoms, 48 k-points, bands at 34 k-points): 14 to 15 s each on 16 vCPUs (AMD EPYC), summing to 43 s.", "Together these used 35 vCPU-minutes."]}}